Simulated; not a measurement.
{"formula": "SrIn2Ge", "space_group": "P2_1/m", "property": "orbital make-up of the electronic states", "method": {"name": "r²SCAN, with Löwdin's projections of the states", "program": "our DFT code", "known_error": "In our tests on 61 crystals, our DFT code and VASP agreed within 0.05 eV on a centre and 1 point on a share nine times in ten, but another choice of orbitals often changes a share by 10 to 60% of itself, and typically moves a centre by 0.1 eV, or by 0.3 for an early metal's d and 0.7 for a metal's p."}, "notes": ["Our DFT code projects the states on free atoms' orbitals, made orthogonal by Löwdin's method, and our own script averages over energy, so counts and shares are approximate.", "A shell's centre is the mean energy of the middle 80% of its filled states, over all its element's atoms, and its marks are the means around their 10% and 90% points. Its count includes its share of the bonds, so a formally empty shell has one too.", "Energies are from the Fermi level, and states are counted down to −17 eV. A shell may have gaps between its marks, so its centre is a mean and needn't be a level. Weight in a distant band can pull a mark far out, and the centre too.", "Densities of states are of both spins, and are converged to about 5%, except beside narrow peaks and in dips. Those at the Fermi level are averaged over about 0.1 eV, so beside a steep edge they take in its tail.", "The rest of the states lies in shells that aren't named, such as most elements' outer s, or in no orbital, as between the atoms. Most metals' empty p shells aren't projected on, so their neighbours' counts and shares take in part of that weight.", "The empty d shell of Sr is projected on for the shares, and not for the counts.", "The d shell of Sr is wide enough to take in part of the neighbours' states, so its weight at the Fermi level can be too high.", "These states are calculated without spin–orbit coupling, which would split In 5p."], "structure": {"cell": {"a": 4.888, "b": 4.824, "c": 9.774, "beta": 101.31}, "sites": [["Sr", "2e", 0.0786, 0.25, 0.2085], ["In", "2e", 0.5452, 0.25, 0.9319], ["In", "2e", 0.7365, 0.25, 0.502], ["Ge", "2e", 0.3055, 0.25, 0.6566]], "relaxed_in": "r²SCAN", "starting_structure": "a calculated one from the Alexandria database"}, "values": {"filled_shells": {"In 5s": {"electrons_per_atom": 1.3, "centre_eV": -5.53, "lower_mark_eV": -9.1, "upper_mark_eV": -1.5}, "In 5p": {"electrons_per_atom": 2.2, "centre_eV": -2.98, "lower_mark_eV": -8.5, "upper_mark_eV": -0.5}, "Ge 4s": {"electrons_per_atom": 1.4, "centre_eV": -8.68, "lower_mark_eV": -10.5, "upper_mark_eV": -3.8}, "Ge 4p": {"electrons_per_atom": 3.0, "centre_eV": -3.22, "lower_mark_eV": -6.4, "upper_mark_eV": -1.2}}, "states_at_the_fermi_level_per_eV_per_atom": 0.27, "mean_states_per_eV_per_atom_in_ranges_from_the_fermi_level": {"−1.5 to 0 eV": 0.38, "−0.3 to 0 eV": 0.34, "0 to 0.3 eV": 0.32, "0 to 1.5 eV": 0.44}, "shares_at_the_fermi_level_percent": {"In 5p": 42, "Sr 4d": 26, "Ge 4p": 11, "In 5s": 11, "Ge 4s": 5, "the rest": 5}, "states_at_the_fermi_level_per_eV_per_atom_of_its_element": {"Sr 4d": 0.28, "In 5s": 0.057, "In 5p": 0.23, "Ge 4s": 0.056, "Ge 4p": 0.12}}, "ground_state": {"method": "r²SCAN", "program": "our DFT code", "energy_above_hull_meV_per_atom": 107, "magnetic_order": "none"}, "notes_on_the_results": {"notes": ["Within 1.5 eV of the Fermi level the density of states, per eV and atom and averaged over about 0.1 eV, is highest (0.52) at the lower end of that range. Within 1.5 eV of the Fermi level it is lowest (0.25) at +0.05 eV."]}, "run_times": {"this_property": ["Our DFT code, r²SCAN single point with density of states, 2 runs (8 atoms, 256 k-points, 1,372-point k-mesh for the density of states): 34 s each on 16 vCPUs (AMD EPYC).", "Of these, the runs added for the analysis of the shells (methods run: r²SCAN) used 9.1 vCPU-minutes.", "Of these, the runs added for the analysis of the Fermi level (methods run: r²SCAN) used 9.1 vCPU-minutes.", "A calculation may also rest on runs that weren't added for it."]}}